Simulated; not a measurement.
{"formula": "CuAlSe2", "space_group": "I-42d", "property": "Seebeck coefficient against doping and temperature", "of": {"carriers": "electrons"}, "method": {"name": "Boltzmann equation at a constant relaxation time, on HSE06's bands with spin–orbit coupling, as our own script fitted them to its levels and r²SCAN's", "program": "The DFT code and BoltzTraP2 26.3.1", "known_error": "In our only tests with gaps over 1 eV in r²SCAN, on three oxides and TiCoSb, whose gaps reach 2.2 eV, it fell short of all 14 measured coefficients, typically by a third."}, "notes": ["BoltzTraP2 interpolated the bands from 151 k-points that symmetry leaves distinct, and misses further points near the edges by about 2 meV.", "Each mass is that of one parabolic band with as many electrons and the same conductivity or Seebeck coefficient.", "The values without an axis are for grains of all orientations side by side.", "While one sign of carrier conducts, the coefficient depends on how the relaxation time changes with energy, and not on its length. The second set of values has scattering in proportion to the density of states, which in doped crystals missed measurements by more, nearly always falling short, and sometimes had the wrong sign.", "Doping only moves the Fermi level in the static crystal's bands, which is crude at 10²¹ per cm³. Phonon drag and polarons are left out, and whether the crystal can be so doped or so heated isn't calculated.", "The remaining notes are on the crystal's structure and ground state.", "r²SCAN puts Cu's and Ag's filled d levels too high, so such a compound's gap is typically 0.6 to 1.1 eV too narrow, and can close."], "caution": "Some of these results are doubtful; see the notes after them.", "values": {"net_doping_per_cm3": [1e+18, 1e+19, 1e+20, 1e+21], "seebeck_coefficient_microvolt_per_K": {"300 K": [-263, -99, -26, null], "600 K": [-352, -169, -56, null], "900 K": [-410, -221, -95, null]}, "seebeck_coefficient_with_scattering_by_density_of_states_microvolt_per_K": {"300 K": [-214, -65, -8, null], "600 K": [-299, -121, -11, null], "900 K": [-350, -162, -20, null]}, "seebeck_coefficient_by_axis_microvolt_per_K": {"a": {"300 K": [-263, -99, -26, null], "600 K": [-353, -169, -57, null], "900 K": [-410, -221, -95, null]}, "c": {"300 K": [-262, -99, -26, null], "600 K": [-352, -168, -56, null], "900 K": [-410, -221, -94, null]}}, "conductivity_over_relaxation_time_1e18_per_ohm_m_s": {"300 K": [0.17, 1.6, 12, null], "600 K": [0.16, 1.5, 12, null], "900 K": [0.15, 1.4, 11, null]}, "conductivity_over_relaxation_time_by_axis_1e18_per_ohm_m_s": {"a": {"300 K": [0.16, 1.6, 12, null], "600 K": [0.15, 1.5, 12, null], "900 K": [0.14, 1.4, 11, null]}, "c": {"300 K": [0.17, 1.6, 12, null], "600 K": [0.16, 1.6, 12, null], "900 K": [0.15, 1.5, 12, null]}}, "fermi_level_above_the_conduction_band_bottom_eV": {"300 K": [-0.01, 0.09, 0.4, null], "600 K": [-0.08, 0.07, 0.39, null], "900 K": [-0.17, 0.03, 0.36, null]}, "conductivity_mass_in_electron_masses": {"300 K": [0.17, 0.18, 0.23, null], "600 K": [0.18, 0.19, 0.24, null], "900 K": [0.19, 0.2, 0.25, null]}, "seebeck_mass_in_electron_masses": {"300 K": [0.16, 0.17, 0.19, null], "600 K": [0.17, 0.17, 0.21, null], "900 K": [0.17, 0.18, 0.24, null]}, "highest_power_factor_over_relaxation_time_1e10_W_per_m_K2_s": {"300 K": 1.6, "600 K": 5.2, "900 K": 15}, "doping_at_that_power_factor_per_cm3": {"300 K": 6e+18, "600 K": 2e+20, "900 K": 2e+20}, "seebeck_coefficient_at_that_power_factor_microvolt_per_K": {"300 K": -131, "600 K": -55, "900 K": -91}, "with_a_coefficient_of_at_least_100_microvolt_per_K": {"highest_power_factor_over_relaxation_time_1e10_W_per_m_K2_s": {"600 K": 4.4, "900 K": 9.4}, "doping_at_that_power_factor_per_cm3": {"600 K": 2e+19, "900 K": 8e+19}, "seebeck_coefficient_at_that_power_factor_microvolt_per_K": {"600 K": -135, "900 K": -100}}, "gap_of_these_bands_eV": 2.24}, "structure": {"cell": {"a": 5.595, "c": 11.046}, "sites": [["Cu", "4a", 0, 0, 0], ["Al", "4b", 0, 0, 0.5], ["Se", "8d", 0.2526, 0.25, 0.125]], "relaxed_in": "r²SCAN", "starting_structure": "a measured one from the Crystallography Open Database"}, "ground_state": {"method": "r²SCAN", "program": "dft", "energy_above_hull_meV_per_atom": 0, "magnetic_order": "none"}, "notes_on_the_results": {"notes": ["The bands are r²SCAN's, corrected by a fit to HSE06's own levels at 36 k-points. Near the edges the fit misses a point that is left out of it by about 4 meV, on average.", "The bands have a gap of 2.24 eV, against a gap of 1.48 eV in r²SCAN with spin–orbit coupling.", "Within 0.3 eV of their bottom, the conduction bands have minima at Γ (one valley).", "A null Seebeck coefficient at one doping is where the Fermi level would lie over 0.5 eV beyond the gap, which wasn't calculated.", "The highest power factor is sought among the dopings of 10¹⁷ to 10²¹ per cm³ that give the coefficient the carriers' own sign, and leave the Fermi level within 0.5 eV of the gap. At 600 and 900 K it is still rising at one of those limits. At 600 and 900 K its coefficient is under 100 μV/K in size, so the carriers' own conduction of heat would leave a poor thermoelectric."]}, "run_times": {"this_property": ["r²SCAN+SOC single point with band energies, 4 runs (8 atoms, 75 k-points): from 17 s (bands at 41 k-points) to 25 s (bands at 73 k-points) on 16 vCPUs (AMD EPYC), summing to 90 s.", "r²SCAN+SOC single point with band energies, 3 runs (8 atoms, 75 k-points): from 27 s (bands at 3 k-points) to 32 s (bands at 6 k-points) on 4 vCPUs (AMD EPYC), summing to 89 s.", "Gaussian-process model of a hybrid's correction to the bands, 3 runs: 1 to 2 s each on 4 vCPUs, summing to 4 s.", "HSE06+SOC single point with band energies, 2 runs (8 atoms, 3×3×3 k-mesh, light settings): 5.6 min (bands at 12 k-points) and 7.5 min (bands at 18 k-points) on 16 vCPUs.", "BoltzTraP2, band interpolation and Boltzmann transport (8 atoms, 12 bands, 151 irreducible k-points): 10 s on 4 vCPUs (Intel Xeon).", "BoltzTraP2, band interpolation and search for valleys (8 atoms, 12 bands, 151 irreducible k-points): 9 s on 4 vCPUs (Intel Xeon).", "Together these used 4.0 vCPU-hours."]}}